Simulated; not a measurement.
{"what": "Decomposition of Al(dmap)(CH3)2 in the gas", "formula": "AlC7H18NO", "abbreviations": {"dmap": "1-dimethylamino-2-propoxide, C5H12NO"}, "about": "The first step by which one uncharged molecule falls into two, in the gas, which competes with atomic layer deposition. Routes of several steps, chains of radicals, reactions between molecules and those on surfaces weren't searched, and any of them can be far faster. The molecule is a precursor, a co-reactant or a possible by-product of a cycle that deposits a conductor, and may never have been made. Formulas show which atoms are joined, and no multiple bonds.", "method": {"program": "The DFT code, in Gaussian basis sets, with all electrons and scalar relativity (X2C), but for the values that are marked as in plane waves.", "search": "The learned potential OrbMol-v2 searched each species' shapes, conformers and spins. It also ranked the breaking of every bond outside a ring, and the usual eliminations, in which an atom or group moves through a ring of up to six to another that then leaves. It sought the saddles of up to six with low products. DFT followed the loss of each ligand from a metal, and what the potential found likeliest of the rest. Retro-ene steps, those that break two bonds of a ring, and most within one alkyl group weren't searched.", "structures": "The lowest few forms of each low spin, and the saddles, were relaxed in PBE0-D3(BJ), which also gave the harmonic vibrations. That used x2c-TZVPPall on C and H, and the energies' basis on other atoms.", "energies": "Single points on those structures, each with a search for lower electronic states, in x2c-TZVPPall (quadruple zeta from K on) with added diffuse functions, and with no counterpoise correction. Open shells are unrestricted, and so is a singlet where that lowers it. Each species has the spin that is lowest in ωB97M-V, which is the main method, and a saddle has the molecule's. ωB97M(2) is a double hybrid, which can fail badly for a partly filled d shell.", "CCSD(T)": "On restricted Hartree–Fock orbitals, in x2c-TZVPPall, plus MP2's change on going to x2c-QZVPPall with added diffuse functions. Hf to Hg instead have cc-pwCVTZ-PP and cc-pwCVQZ-PP, with core potentials. The valence is correlated, with any shells just under it. It isn't extrapolated to a complete basis.", "plane_waves": "Four functionals that are used on metals' surfaces are shown for comparison, and enter no rate. They are PAW single points on the same structures and spins, with 10 Å or more between periodic images, and cutoffs centred on 510 or 570 eV. RPBE has no dispersion, and optB88-vdW is close kin to rev-vdW-DF2, so their agreement shows little.", "thermal_terms": "An ideal gas of rigid rotors with unscaled harmonic vibrations, in one conformer. The entropy of modes under about 100 cm⁻¹ is damped by Grimme's formula. All the methods share these terms, and the spin–orbit shift.", "charges_and_bond_orders": "Intrinsic charges come from the DFT code's own form of intrinsic atomic orbitals, and bond orders are Wiberg–Mayer indices in similar orbitals.", "rates": "A channel with a saddle has transition-state theory's rate, with no tunnelling. One without is a rough ceiling, as no path was calculated: the equilibrium constant, times the rate at which its products would rejoin at every collision of hard spheres 5 Å across. That ceiling and kT/h cap every channel. A barrier to rejoining, a change of spin or the need to line up can make the real rate lower by powers of ten. Each is then slowed to 100 Pa of N2 by Lindemann and Hinshelwood's formula, with strong collisions and harmonic states. They're forward rates alone, and an error of 10 kJ/mol changes one 8-fold at 300 °C. The shared entropies' error can be tenfold too, and isn't in the spread."}, "check_against_measurements": "On 36 measured main-group bond enthalpies (nearly all to H, halogens or alkyls, and none of them to Ga or In), ωB97M-V is off by a mean of 10 kJ/mol (3.1%), and passes the marks that were set beforehand. A check on 9 measured activation energies (of β-hydride elimination from alkyls of B, Al and Ga, and of the decay of SiH4, Si2H6 and GeH4) missed its marks, as only 5 gave a saddle in PBE0. With ωB97M-V added for such saddles, 9 of the same cases give one, and ωB97M-V is off by a mean of 10 kJ/mol (6.3%), and most on Si2H6, whose saddle lies under its products. Its changes between like molecules are 83% off, and too few are clear for a verdict. Those had too few cases like this molecule's fastest channel to check it. Against 5 measured rates of silanes' and aluminium alkyls' eliminations at high pressure, the rates were off by a mean factor of 18.1 in ωB97M-V, 19.8 in PBE0-D3(BJ) and 86.0 in r²SCAN-D4. As free-energy barriers, in ωB97M-V, 8 differences between them of over 0.2 eV (0.68 on average) were 29% off, and 100% had the right sign. So ωB97M-V missed our pass mark (tenfold, with differences under 50% off and 85% right in sign). No transition metal's rate was checked, nor the slowing at low pressure.", "searched": {"starts_of_the_molecule": 28, "channels_ranked_by_the_learned_potential": 20, "saddles_sought": 6, "saddles_that_it_found": 5}, "channels": [{"reaction": "Al(dmap)(CH3)2 → Al(CH3NCH2CH(CH3)O)(CH3)2 + CH3", "how": "a covalent bond breaks", "products_less_the_molecule": {"enthalpy_at_298_K_kJ_per_mol": {"ωB97M-V": 330.7, "PBE0-D3(BJ)": 311.1, "r²SCAN-D4": 280.9, "ωB97M(2)": 337.4, "CCSD(T)": 332.1}, "agreement": "They agree on its sign, and span 56 kJ/mol, or 17% of ωB97M-V's.", "the_same_in_plane_waves": {"rev-vdW-DF2": 302.6, "r²SCAN+rVV10": 283.8, "optB88-vdW": 296.1, "RPBE": 246.2}, "PBE0-D3(BJ)_entropy_at_298_K_and_1_bar_J_per_mol_K": 192}, "ceiling_on_the_forward_rate_at_300_°C": {"log10_per_s_in_100_Pa_of_N2": {"ωB97M-V": -10.3, "PBE0-D3(BJ)": -8.5, "r²SCAN-D4": -5.7, "ωB97M(2)": -10.9, "CCSD(T)": -10.4}, "in_ωB97M-V": {"at_high_pressure": {"log10_per_s": -10.3, "Arrhenius_energy_kJ_per_mol": 327, "log10_of_the_prefactor_per_s": 19.5}, "log10_of_the_share_of_10_Pa_of_this_reactant_that_this_step_alone_would_split_at_equilibrium": -8.1}}}, {"reaction": "Al(dmap)(CH3)2 → Al(CH3N(CH2)CH2CH(CH3)O)(CH3) + CH4", "how": "H moves from C to C through a ring of 5 atoms, and the bond between that C and Al breaks", "products_less_the_molecule": {"enthalpy_at_298_K_kJ_per_mol": {"ωB97M-V": 102.2, "PBE0-D3(BJ)": 102.2, "r²SCAN-D4": 100.4, "ωB97M(2)": 101.7, "CCSD(T)": 102.6}, "agreement": "They agree on its sign, and span 2 kJ/mol, or 2% of ωB97M-V's.", "the_same_in_plane_waves": {"rev-vdW-DF2": 91.1, "r²SCAN+rVV10": 101.3, "optB88-vdW": 94.9, "RPBE": 62.4}, "PBE0-D3(BJ)_entropy_at_298_K_and_1_bar_J_per_mol_K": 134}, "saddle": {"notes": "It's the lowest of 16 tries with the learned potential, refined in PBE0-D3(BJ). Only the potential's own saddle, which lies close by, was followed downhill to both sides.", "over_the_molecule": {"enthalpy_at_298_K_kJ_per_mol": {"ωB97M-V": 245.6, "PBE0-D3(BJ)": 227.8, "r²SCAN-D4": 222.6, "ωB97M(2)": 250.8, "CCSD(T)": 249.4}, "agreement": "They agree on its sign, and span 28 kJ/mol, or 11% of ωB97M-V's.", "the_same_in_plane_waves": {"rev-vdW-DF2": 216.4, "r²SCAN+rVV10": 222.2, "optB88-vdW": 223.0, "RPBE": 211.7}, "PBE0-D3(BJ)_entropy_at_298_K_and_1_bar_J_per_mol_K": -5}, "in_PBE0-D3(BJ)": {"imaginary_wavenumber_cm⁻¹": 1389, "breaking": [{"bond": "C–H", "length_Å": 1.59, "PBE0_order": 0.33}, {"bond": "Al–C", "length_Å": 2.177, "PBE0_order": 0.28}], "forming": [{"bond": "C–H", "length_Å": 1.396, "PBE0_order": 0.41}], "atoms_Å": "Al 0.000 0.000 0.000; C -1.833 0.261 -1.144; H -1.727 0.305 -2.228; H -1.997 -0.788 -0.862; H -2.737 0.789 -0.836; C 1.213 -0.913 -1.219; H 2.151 -1.190 -0.729; H 1.466 -0.291 -2.082; H 0.771 -1.834 -1.610; C -1.102 -0.061 3.800; H -2.026 0.459 3.536; H -0.686 0.396 4.701; H -1.350 -1.099 4.021; C -0.126 0.004 2.647; H 0.797 -0.527 2.939; O -0.668 -0.582 1.499; C 0.246 1.448 2.306; H -0.673 2.034 2.223; H 0.872 1.911 3.073; N 0.938 1.461 1.006; C 2.351 1.785 1.096; H 2.828 1.608 0.132; H 2.832 1.143 1.836; H 2.501 2.834 1.378; C 0.183 2.169 -0.072; H -0.316 3.067 0.300; H 0.882 2.443 -0.864; H -0.959 1.246 -0.683"}}, "forward_rate_at_300_°C": {"log10_per_s_in_100_Pa_of_N2": {"ωB97M-V": -9.7, "PBE0-D3(BJ)": -8.0, "r²SCAN-D4": -7.6, "ωB97M(2)": -10.1, "CCSD(T)": -10.0}, "in_ωB97M-V": {"at_high_pressure": {"log10_per_s": -9.7, "Arrhenius_energy_kJ_per_mol": 249, "log10_of_the_prefactor_per_s": 13.0}, "log10_of_the_share_of_10_Pa_of_this_reactant_that_this_step_alone_would_split_at_equilibrium": 0.0}}}, {"reaction": "Al(dmap)(CH3)2 → Al(CH3N(CH3)CHCH(CH3)O)(CH3) + CH4", "how": "H moves from C to C through a ring of 5 atoms, and the bond between that C and Al breaks", "products_less_the_molecule": {"enthalpy_at_298_K_kJ_per_mol": {"ωB97M-V": 163.3, "PBE0-D3(BJ)": 162.3, "r²SCAN-D4": 159.5, "ωB97M(2)": 162.1, "CCSD(T)": 163.5}, "agreement": "They agree on its sign, and span 4 kJ/mol, or 2% of ωB97M-V's.", "the_same_in_plane_waves": {"rev-vdW-DF2": 146.7, "r²SCAN+rVV10": 160.3, "optB88-vdW": 151.9, "RPBE": 117.8}, "PBE0-D3(BJ)_entropy_at_298_K_and_1_bar_J_per_mol_K": 139}, "saddle": {"notes": "It's the lowest of 16 tries with the learned potential, refined in PBE0-D3(BJ). Only the potential's own saddle, which lies close by, was followed downhill to both sides.", "over_the_molecule": {"enthalpy_at_298_K_kJ_per_mol": {"ωB97M-V": 262.3, "PBE0-D3(BJ)": 249.3, "r²SCAN-D4": 243.6, "ωB97M(2)": 265.7, "CCSD(T)": 265.3}, "agreement": "They agree on its sign, and span 22 kJ/mol, or 8% of ωB97M-V's.", "the_same_in_plane_waves": {"rev-vdW-DF2": 233.9, "r²SCAN+rVV10": 242.7, "optB88-vdW": 240.4, "RPBE": 234.4}, "PBE0-D3(BJ)_entropy_at_298_K_and_1_bar_J_per_mol_K": -5}, "in_PBE0-D3(BJ)": {"imaginary_wavenumber_cm⁻¹": 715, "breaking": [{"bond": "C–H", "length_Å": 1.78, "PBE0_order": 0.24}, {"bond": "Al–C", "length_Å": 2.248, "PBE0_order": 0.24}], "forming": [{"bond": "C–H", "length_Å": 1.263, "PBE0_order": 0.55}], "atoms_Å": "Al 0.000 0.000 0.000; C -2.137 0.325 -0.617; H -1.978 0.695 -1.630; H -2.172 -0.770 -0.622; H -3.115 0.661 -0.269; C 0.683 -0.837 -1.619; H 1.754 -1.033 -1.524; H 0.542 -0.213 -2.507; H 0.198 -1.796 -1.819; C -1.262 0.129 3.352; H -2.175 -0.035 2.775; H -1.431 0.964 4.037; H -1.056 -0.767 3.939; C -0.100 0.418 2.426; H 0.799 0.556 3.054; O 0.158 -0.699 1.568; C -0.418 1.592 1.527; H -1.551 0.927 0.325; H -0.621 2.535 2.042; N 0.674 1.761 0.505; C 2.045 1.884 1.007; H 2.746 1.935 0.172; H 2.291 1.017 1.618; H 2.142 2.789 1.616; C 0.358 2.877 -0.377; H 0.433 3.823 0.171; H 1.048 2.901 -1.222; H -0.664 2.781 -0.740"}}, "forward_rate_at_300_°C": {"log10_per_s_in_100_Pa_of_N2": {"ωB97M-V": -11.1, "PBE0-D3(BJ)": -9.9, "r²SCAN-D4": -9.4, "ωB97M(2)": -11.4, "CCSD(T)": -11.4}, "in_ωB97M-V": {"at_high_pressure": {"log10_per_s": -11.1, "Arrhenius_energy_kJ_per_mol": 267, "log10_of_the_prefactor_per_s": 13.2}, "log10_of_the_share_of_10_Pa_of_this_reactant_that_this_step_alone_would_split_at_equilibrium": -1.8}}}, {"reaction": "Al(dmap)(CH3)2 → Al(CH3N(CH3)CH2CH(CH2)O)(CH3) + CH4", "how": "H moves from C to C through a ring of 6 atoms, and the bond between that C and Al breaks", "products_less_the_molecule": {"enthalpy_at_298_K_kJ_per_mol": {"ωB97M-V": 114.9, "PBE0-D3(BJ)": 115.1, "r²SCAN-D4": 115.5, "ωB97M(2)": 113.5, "CCSD(T)": 115.6}, "agreement": "They agree on its sign, and span 2 kJ/mol, or 2% of ωB97M-V's.", "the_same_in_plane_waves": {"rev-vdW-DF2": 105.6, "r²SCAN+rVV10": 116.0, "optB88-vdW": 110.0, "RPBE": 84.2}, "PBE0-D3(BJ)_entropy_at_298_K_and_1_bar_J_per_mol_K": 125}, "saddle": {"notes": "It's the lowest of 16 tries with the learned potential, refined in PBE0-D3(BJ). Only the potential's own saddle, which lies close by, was followed downhill to both sides.", "over_the_molecule": {"enthalpy_at_298_K_kJ_per_mol": {"ωB97M-V": 279.2, "PBE0-D3(BJ)": 263.3, "r²SCAN-D4": 259.2, "ωB97M(2)": 282.9, "CCSD(T)": 281.8}, "agreement": "They agree on its sign, and span 24 kJ/mol, or 8% of ωB97M-V's.", "the_same_in_plane_waves": {"rev-vdW-DF2": 252.5, "r²SCAN+rVV10": 258.4, "optB88-vdW": 259.7, "RPBE": 260.2}, "PBE0-D3(BJ)_entropy_at_298_K_and_1_bar_J_per_mol_K": -24}, "in_PBE0-D3(BJ)": {"imaginary_wavenumber_cm⁻¹": 1427, "breaking": [{"bond": "C–H", "length_Å": 1.551, "PBE0_order": 0.32}, {"bond": "Al–C", "length_Å": 2.276, "PBE0_order": 0.26}], "forming": [{"bond": "C–H", "length_Å": 1.394, "PBE0_order": 0.41}], "atoms_Å": "Al 0.000 0.000 0.000; C -1.908 0.312 -1.201; H -1.419 0.899 -1.983; H -2.054 -0.705 -1.571; H -2.899 0.751 -1.039; C 0.894 -0.900 -1.491; H 1.949 -1.074 -1.263; H 0.834 -0.344 -2.430; H 0.445 -1.879 -1.682; C -1.402 0.424 1.698; H -1.672 0.393 0.171; H -2.076 1.253 1.941; H -1.839 -0.504 2.074; C 0.011 0.579 2.238; H 0.116 0.454 3.323; O 0.780 -0.387 1.544; C 0.558 1.942 1.814; H -0.044 2.775 2.182; H 1.582 2.062 2.169; N 0.563 1.950 0.314; C 1.925 2.122 -0.208; H 1.909 2.066 -1.297; H 2.556 1.323 0.178; H 2.336 3.090 0.096; C -0.311 2.994 -0.223; H 0.036 3.985 0.086; H -0.316 2.947 -1.312; H -1.327 2.842 0.138"}}, "forward_rate_at_300_°C": {"log10_per_s_in_100_Pa_of_N2": {"ωB97M-V": -13.6, "PBE0-D3(BJ)": -12.2, "r²SCAN-D4": -11.8, "ωB97M(2)": -13.9, "CCSD(T)": -13.8}, "in_ωB97M-V": {"at_high_pressure": {"log10_per_s": -13.6, "Arrhenius_energy_kJ_per_mol": 284, "log10_of_the_prefactor_per_s": 12.3}, "log10_of_the_share_of_10_Pa_of_this_reactant_that_this_step_alone_would_split_at_equilibrium": -0.2}}}, {"reaction": "Al(dmap)(CH3)2 → Al(dmap)(CH3) + CH3", "how": "a ligand leaves the metal", "products_less_the_molecule": {"enthalpy_at_298_K_kJ_per_mol": {"ωB97M-V": 378.2, "PBE0-D3(BJ)": 348.7, "r²SCAN-D4": 335.6, "ωB97M(2)": 368.0, "CCSD(T)": 360.4}, "agreement": "They agree on its sign, and span 43 kJ/mol, or 11% of ωB97M-V's.", "the_same_in_plane_waves": {"rev-vdW-DF2": 342.5, "r²SCAN+rVV10": 335.3, "optB88-vdW": 342.0, "RPBE": 313.2}, "PBE0-D3(BJ)_entropy_at_298_K_and_1_bar_J_per_mol_K": 158}, "ceiling_on_the_forward_rate_at_300_°C": {"log10_per_s_in_100_Pa_of_N2": {"ωB97M-V": -16.1, "PBE0-D3(BJ)": -13.4, "r²SCAN-D4": -12.2, "ωB97M(2)": -15.2, "CCSD(T)": -14.5}, "in_ωB97M-V": {"at_high_pressure": {"log10_per_s": -16.1, "Arrhenius_energy_kJ_per_mol": 377, "log10_of_the_prefactor_per_s": 18.2}, "log10_of_the_share_of_10_Pa_of_this_reactant_that_this_step_alone_would_split_at_equilibrium": -11.0}}}, {"reaction": "Al(dmap)(CH3)2 → Al(CH3)2 + dmap", "how": "a ligand leaves the metal", "products_less_the_molecule": {"enthalpy_at_298_K_kJ_per_mol": {"ωB97M-V": 584.8, "PBE0-D3(BJ)": 541.0, "r²SCAN-D4": 528.7, "ωB97M(2)": 584.0, "CCSD(T)": 593.2}, "agreement": "They agree on its sign, and span 64 kJ/mol, or 11% of ωB97M-V's.", "the_same_in_plane_waves": {"rev-vdW-DF2": 503.6, "r²SCAN+rVV10": 532.3, "optB88-vdW": 509.7, "RPBE": 443.6}, "PBE0-D3(BJ)_entropy_at_298_K_and_1_bar_J_per_mol_K": 215}, "ceiling_on_the_forward_rate_at_300_°C": {"log10_per_s_in_100_Pa_of_N2": {"ωB97M-V": -32.4, "PBE0-D3(BJ)": -28.4, "r²SCAN-D4": -27.3, "ωB97M(2)": -32.3, "CCSD(T)": -33.1}, "in_ωB97M-V": {"at_high_pressure": {"log10_per_s": -32.4, "Arrhenius_energy_kJ_per_mol": 580, "log10_of_the_prefactor_per_s": 20.5}, "log10_of_the_share_of_10_Pa_of_this_reactant_that_this_step_alone_would_split_at_equilibrium": -19.1}}}, {"reaction": "Al(dmap)(CH3)2 → Al(dmap) + C2H6", "how": "an elimination", "products_less_the_molecule": {"enthalpy_at_298_K_kJ_per_mol": {"ωB97M-V": 167.6, "PBE0-D3(BJ)": 166.3, "r²SCAN-D4": 184.4, "ωB97M(2)": 163.9, "CCSD(T)": 168.2}, "agreement": "They agree on its sign, and span 20 kJ/mol, or 12% of ωB97M-V's.", "the_same_in_plane_waves": {"rev-vdW-DF2": 146.4, "r²SCAN+rVV10": 185.1, "optB88-vdW": 153.6, "RPBE": 124.1}, "PBE0-D3(BJ)_entropy_at_298_K_and_1_bar_J_per_mol_K": 148}, "saddle": "In 24 tries the learned potential found no saddle that joins these, which doesn't show that there is none. It has no rate."}], "these_channels_together": {"conditions": "10 Pa of the vapour in 100 Pa of N2. In ωB97M-V at 300 °C the fastest is Al(dmap)(CH3)2 → Al(CH3N(CH2)CH2CH(CH3)O)(CH3) + CH4, which has the rate of its saddle. It's for single molecules, with no oligomer counted.", "fastest_of_them_at_300_°C": {"ωB97M-V": "Al(dmap)(CH3)2 → Al(CH3N(CH2)CH2CH(CH3)O)(CH3) + CH4", "PBE0-D3(BJ)": "Al(dmap)(CH3)2 → Al(CH3N(CH2)CH2CH(CH3)O)(CH3) + CH4", "r²SCAN-D4": "Al(dmap)(CH3)2 → Al(CH3NCH2CH(CH3)O)(CH3)2 + CH3", "ωB97M(2)": "Al(dmap)(CH3)2 → Al(CH3N(CH2)CH2CH(CH3)O)(CH3) + CH4", "CCSD(T)": "Al(dmap)(CH3)2 → Al(CH3N(CH2)CH2CH(CH3)O)(CH3) + CH4"}, "log10_of_the_forward_rate_per_s": {"100 °C": {"ωB97M-V": -21.8, "PBE0-D3(BJ)": -19.3, "r²SCAN-D4": -18.5, "ωB97M(2)": -22.5, "CCSD(T)": -22.3}, "200 °C": {"ωB97M-V": -14.4, "PBE0-D3(BJ)": -12.5, "r²SCAN-D4": -11.0, "ωB97M(2)": -15.0, "CCSD(T)": -14.9}, "300 °C": {"ωB97M-V": -9.6, "PBE0-D3(BJ)": -7.9, "r²SCAN-D4": -5.7, "ωB97M(2)": -10.0, "CCSD(T)": -9.8}, "400 °C": {"ωB97M-V": -5.7, "PBE0-D3(BJ)": -4.2, "r²SCAN-D4": -2.0, "ωB97M(2)": -6.2, "CCSD(T)": -5.9}}, "spread_across_methods_in_powers_of_ten": {"100 °C": 4.0, "200 °C": 4.0, "300 °C": 4.3, "400 °C": 4.2}, "°C_at_which_the_forward_rate_reaches_0.01_per_s": {"ωB97M-V": 520, "PBE0-D3(BJ)": 470, "r²SCAN-D4": 400, "ωB97M(2)": 535, "CCSD(T)": 525}, "°C_at_which_Al(dmap)(CH3)2 → Al(CH3N(CH2)CH2CH(CH3)O)(CH3) + CH4_alone_would_split_1%_of_10_Pa_of_its_reactant_at_equilibrium": {"ωB97M-V": 80, "PBE0-D3(BJ)": 80, "r²SCAN-D4": 75, "ωB97M(2)": 80, "CCSD(T)": 85}}, "species": [{"species": "Al(dmap)(CH3)2", "spin_in_ωB97M-V": "singlet", "in_PBE0-D3(BJ)": {"ligands": [{"ligand": "CH3", "count": 2, "distances_Å": {"Al–C": [1.971]}, "summed_bond_order": 0.77, "intrinsic_charge_e": -0.44}, {"ligand": "dmap", "count": 1, "distances_Å": {"Al–N": [2.073], "Al–O": [1.758]}, "summed_bond_order": 1.02, "intrinsic_charge_e": -0.31}], "centre's_charge_e": {"intrinsic": 1.17, "Bader": 2.4}, "dipole_moment_D": 4.85, "highest_filled_level_eV": -6.55, "orbital_gap_eV": 6.13, "zero_point_energy_kJ_per_mol": 643.6, "entropy_at_298_K_J_per_mol_K": 480, "atoms_Å": "Al 0.000 0.000 0.000; C -1.724 0.409 -0.863; H -1.611 0.966 -1.799; H -2.241 -0.522 -1.120; H -2.412 0.973 -0.225; C 1.427 -0.746 -1.129; H 2.348 -0.962 -0.582; H 1.685 -0.083 -1.962; H 1.102 -1.688 -1.583; C -0.959 0.204 3.764; H -1.964 0.300 3.348; H -0.833 0.943 4.560; H -0.867 -0.791 4.199; C 0.075 0.379 2.670; H 1.071 0.274 3.133; O -0.078 -0.564 1.664; C -0.029 1.782 2.061; H -1.081 2.000 1.861; H 0.366 2.559 2.726; N 0.671 1.808 0.762; C 2.124 1.768 0.949; H 2.613 1.754 -0.024; H 2.403 0.863 1.485; H 2.462 2.643 1.513; C 0.298 2.987 -0.018; H 0.599 3.907 0.494; H 0.790 2.948 -0.990; H -0.779 2.994 -0.173"}}, {"species": "Al(dmap)(CH3)", "spin_in_ωB97M-V": "doublet", "in_PBE0-D3(BJ)": {"ligands": [{"ligand": "CH3", "count": 1, "distances_Å": {"Al–C": [1.981]}, "summed_bond_order": 0.82, "intrinsic_charge_e": -0.41}, {"ligand": "dmap", "count": 1, "distances_Å": {"Al–N": [2.099], "Al–O": [1.759]}, "summed_bond_order": 1.07, "intrinsic_charge_e": -0.32}], "centre's_charge_e": {"intrinsic": 0.73, "Bader": 1.65}, "atoms_Å": "Al 0.000 0.000 0.000; C 0.513 1.792 0.670; H -0.031 2.600 0.174; H 0.288 1.865 1.738; H 1.587 1.977 0.556; C 3.334 -2.073 0.156; H 3.731 -1.182 0.648; H 3.199 -2.846 0.912; H 4.063 -2.428 -0.577; C 2.001 -1.758 -0.492; H 1.638 -2.680 -0.976; O 1.075 -1.318 0.447; C 2.168 -0.678 -1.563; H 2.682 -1.050 -2.458; H 2.757 0.141 -1.142; N 0.847 -0.126 -1.917; C 0.085 -1.073 -2.736; H -0.056 -2.005 -2.192; H 0.612 -1.276 -3.676; H -0.896 -0.653 -2.953; C 0.971 1.152 -2.616; H 1.527 1.854 -1.997; H 1.487 1.026 -3.574; H -0.022 1.561 -2.800"}}, {"species": "CH3", "spin_in_ωB97M-V": "doublet", "in_PBE0-D3(BJ)": {"bond_lengths_Å": {"C–H": [1.08]}, "atoms_Å": "C 0.000 0.000 0.000; H 0.208 0.568 0.894; H -0.318 -1.029 0.076; H 0.110 0.460 -0.970"}}, {"species": "Al(CH3)2", "spin_in_ωB97M-V": "doublet", "in_PBE0-D3(BJ)": {"ligands": [{"ligand": "CH3", "count": 2, "distances_Å": {"Al–C": [1.969]}, "summed_bond_order": 0.87, "intrinsic_charge_e": -0.38}], "centre's_charge_e": {"intrinsic": 0.76, "Bader": 1.49}, "atoms_Å": "Al 0.000 0.000 0.000; C 1.022 0.867 -1.443; H 1.653 1.657 -1.020; H 1.660 0.190 -2.011; H 0.329 1.350 -2.141; C -1.183 1.140 1.086; H -1.712 0.611 1.879; H -0.596 1.945 1.544; H -1.927 1.615 0.437"}}, {"species": "dmap", "spin_in_ωB97M-V": "doublet", "in_PBE0-D3(BJ)": {"bond_lengths_Å": {"C–H": [1.09, 1.1, 1.11], "C–C": [1.53, 1.64], "C–O": [1.32], "C–N": [1.4, 1.44]}, "atoms_Å": "C 0.000 0.000 0.000; H -0.918 -0.190 -0.556; H -0.071 -0.515 0.960; H 0.838 -0.411 -0.568; C 0.158 1.503 0.215; H 0.335 2.015 -0.752; O -0.798 2.058 0.932; C 1.579 1.681 1.003; H 1.490 1.083 1.910; H 2.307 1.230 0.324; N 1.940 2.998 1.321; C 1.183 3.570 2.401; H 1.536 4.580 2.611; H 0.110 3.595 2.144; H 1.299 2.962 3.299; C 2.140 3.880 0.199; H 1.192 4.170 -0.277; H 2.645 4.788 0.532; H 2.767 3.392 -0.548"}}, {"species": "Al(CH3NCH2CH(CH3)O)(CH3)2", "spin_in_ωB97M-V": "doublet", "in_PBE0-D3(BJ)": {"ligands": [{"ligand": "CH3", "count": 2, "distances_Å": {"Al–C": [1.965]}, "summed_bond_order": 0.78, "intrinsic_charge_e": -0.41}, {"ligand": "CH3NCH2CH(CH3)O", "count": 1, "distances_Å": {"Al–N": [1.998], "Al–O": [1.768]}, "summed_bond_order": 1.08, "intrinsic_charge_e": -0.34}], "centre's_charge_e": {"intrinsic": 1.17, "Bader": 2.4}, "atoms_Å": "Al 0.000 0.000 0.000; C 0.171 1.565 -1.175; H 1.128 1.590 -1.703; H -0.626 1.609 -1.924; H 0.102 2.489 -0.593; C -1.738 -0.346 0.873; H -2.557 -0.404 0.148; H -1.986 0.466 1.564; H -1.744 -1.273 1.452; C -0.408 -2.291 -2.114; H -1.220 -1.653 -2.456; H -0.822 -3.252 -1.783; H 0.264 -2.510 -2.953; N 0.302 -1.674 -1.047; C 1.447 -2.349 -0.527; H 1.348 -3.439 -0.593; H 2.308 -2.056 -1.152; C 1.703 -1.821 0.901; H 1.005 -2.359 1.567; C 3.118 -2.120 1.346; H 3.264 -1.766 2.367; H 3.829 -1.600 0.701; H 3.331 -3.192 1.318; O 1.444 -0.461 0.909"}}, {"species": "Al(CH3N(CH2)CH2CH(CH3)O)(CH3)", "spin_in_ωB97M-V": "singlet", "in_PBE0-D3(BJ)": {"ligands": [{"ligand": "CH3N(CH2)CH2CH(CH3)O", "count": 1, "distances_Å": {"Al–C": [1.952], "Al–N": [2.002], "Al–O": [1.737]}, "summed_bond_order": 1.74, "intrinsic_charge_e": -0.82}, {"ligand": "CH3", "count": 1, "distances_Å": {"Al–C": [1.942]}, "summed_bond_order": 0.84, "intrinsic_charge_e": -0.37}], "centre's_charge_e": {"intrinsic": 1.19, "Bader": 2.38}, "atoms_Å": "Al 0.000 0.000 0.000; C 0.760 1.797 -0.030; H 0.553 2.634 -0.697; H 1.198 2.165 0.897; N 1.719 0.799 -0.645; C 3.090 0.883 -0.189; H 3.664 0.042 -0.582; H 3.118 0.841 0.900; H 3.561 1.818 -0.514; C 1.609 0.715 -2.101; H 2.248 -0.113 -2.423; H 1.976 1.638 -2.571; C 0.158 0.437 -2.536; H -0.375 1.400 -2.561; C 0.127 -0.158 -3.927; H 0.626 0.492 -4.650; H -0.906 -0.302 -4.246; H 0.623 -1.131 -3.927; O -0.467 -0.420 -1.619; C -0.263 -1.189 1.513; H -1.287 -1.130 1.892; H 0.401 -0.934 2.343; H -0.078 -2.231 1.241"}}, {"species": "CH4", "spin_in_ωB97M-V": "singlet", "in_PBE0-D3(BJ)": {"bond_lengths_Å": {"C–H": [1.09]}, "atoms_Å": "C 0.000 0.000 0.000; H 0.445 -0.873 -0.475; H -1.022 0.125 -0.354; H -0.004 -0.137 1.080; H 0.582 0.885 -0.251"}}, {"species": "Al(CH3N(CH3)CHCH(CH3)O)(CH3)", "spin_in_ωB97M-V": "singlet", "in_PBE0-D3(BJ)": {"ligands": [{"ligand": "CH3", "count": 1, "distances_Å": {"Al–C": [1.941]}, "summed_bond_order": 0.85, "intrinsic_charge_e": -0.36}, {"ligand": "CH3N(CH3)CHCH(CH3)O", "count": 1, "distances_Å": {"Al–C": [1.939], "Al–N": [2.0], "Al–O": [1.744]}, "summed_bond_order": 1.69, "intrinsic_charge_e": -0.81}], "centre's_charge_e": {"intrinsic": 1.18, "Bader": 2.37}, "atoms_Å": "Al 0.000 0.000 0.000; C 0.134 -1.614 1.070; H -0.191 -1.431 2.097; H 1.159 -1.990 1.109; H -0.493 -2.412 0.667; C -1.351 1.582 -2.621; H -2.376 1.938 -2.513; H -0.876 2.126 -3.442; H -1.379 0.521 -2.877; C -0.602 1.790 -1.325; H -0.557 2.870 -1.120; O -1.282 1.160 -0.227; C 0.770 1.126 -1.378; H 1.394 1.320 -2.248; N 1.484 1.340 -0.061; C 1.526 2.694 0.475; H 2.040 2.685 1.438; H 2.058 3.370 -0.205; H 0.515 3.064 0.630; C 2.811 0.753 -0.114; H 3.467 1.321 -0.785; H 3.255 0.735 0.882; H 2.743 -0.268 -0.496"}}, {"species": "Al(CH3N(CH3)CH2CH(CH2)O)(CH3)", "spin_in_ωB97M-V": "singlet", "in_PBE0-D3(BJ)": {"ligands": [{"ligand": "CH3N(CH3)CH2CH(CH2)O", "count": 1, "distances_Å": {"Al–C": [1.968], "Al–N": [2.077], "Al–O": [1.779]}, "summed_bond_order": 1.72, "intrinsic_charge_e": -0.76}, {"ligand": "CH3", "count": 1, "distances_Å": {"Al–C": [1.951]}, "summed_bond_order": 0.82, "intrinsic_charge_e": -0.39}], "centre's_charge_e": {"intrinsic": 1.15, "Bader": 2.37}, "atoms_Å": "Al 0.000 0.000 0.000; C -1.085 1.547 -0.551; H -1.606 2.024 0.280; H -0.856 2.297 -1.310; C -1.901 0.332 -1.045; H -2.977 0.488 -1.172; O -1.642 -0.681 -0.068; C -1.264 -0.168 -2.347; H -1.267 0.589 -3.133; H -1.782 -1.056 -2.710; N 0.147 -0.532 -2.002; C 0.381 -1.970 -2.146; H -0.338 -2.507 -1.529; H 1.391 -2.209 -1.811; H 0.269 -2.283 -3.189; C 1.127 0.227 -2.776; H 2.132 -0.027 -2.436; H 1.050 0.001 -3.845; H 0.965 1.293 -2.624; C 1.555 -0.575 1.028; H 1.662 -1.664 1.029; H 2.485 -0.154 0.634; H 1.481 -0.259 2.072"}}, {"species": "Al(dmap)", "spin_in_ωB97M-V": "singlet", "in_PBE0-D3(BJ)": {"ligands": [{"ligand": "dmap", "count": 1, "distances_Å": {"Al–N": [2.298], "Al–O": [1.754]}, "summed_bond_order": 1.12, "intrinsic_charge_e": -0.35}], "centre's_charge_e": {"intrinsic": 0.35, "Bader": 0.9}, "atoms_Å": "Al 0.000 0.000 0.000; C 1.463 3.261 1.800; H 1.332 3.791 2.747; H 1.549 3.997 1.001; H 2.394 2.692 1.841; C 0.298 2.332 1.520; H -0.616 2.946 1.478; O 0.464 1.663 0.310; C 0.148 1.296 2.631; H 1.135 0.875 2.843; H -0.236 1.743 3.558; N -0.704 0.198 2.178; C -0.543 -0.997 2.990; H 0.504 -1.302 2.989; H -0.863 -0.831 4.027; H -1.136 -1.808 2.565; C -2.106 0.588 2.106; H -2.691 -0.238 1.699; H -2.223 1.447 1.446; H -2.501 0.848 3.096"}}, {"species": "C2H6", "spin_in_ωB97M-V": "singlet", "in_PBE0-D3(BJ)": {"bond_lengths_Å": {"C–H": [1.09], "C–C": [1.52]}, "atoms_Å": "C 0.000 0.000 0.000; H -0.835 0.075 -0.699; H 0.750 -0.650 -0.455; H 0.440 0.995 0.092; C -0.451 -0.534 1.348; H -0.893 -1.528 1.256; H -1.201 0.117 1.803; H 0.384 -0.609 2.047"}}], "relaxed_again_in_plane_waves": {"method": "From the same search, relaxed in rev-vdW-DF2 with the spin held, and with vibrations by finite differences. Its entropy is harmonic, at 1 bar, with softer modes raised to 50 cm⁻¹.", "species": [{"species": "Al(dmap)(CH3)2", "in_rev-vdW-DF2": {"spin": "singlet", "entropy_at_298_K_J_per_mol_K": 487, "wavenumbers_cm⁻¹_(imaginary_as_negative)": "46 96 120 125 142 148 154 175 210 232 244 252 275 297 307 382 406 470 480 522 555 570 585 642 675 676 736 822 843 904 933 983 1013 1066 1084 1087 1121 1166 1175 1187 1188 1233 1256 1295 1322 1341 1351 1393 1401 1408 1408 1414 1416 1428 1434 1438 1447 1448 1457 1460 2804 2905 2914 2918 2919 2923 2936 2977 2978 2981 2982 2995 3004 3005 3020 3028 3049 3057"}}]}, "run_times": ["search over shapes, conformers and spins, with the learned potential OrbMol-v2 (28 atoms): 96 s on 16 vCPUs (Intel Xeon).", "rev-vdW-DF2 relaxations and vibrations in plane waves, in the DFT code (28 atoms): 1,520 s on 16 vCPUs (AMD EPYC).", "single points in four functionals in plane waves, in the DFT code, 7 runs (23 to 28 atoms): 86 to 189 s each on 16 vCPUs (AMD EPYC).", "PBE0-D3(BJ) relaxations and vibrations, in the DFT code (28 atoms): 132 s on 16 vCPUs (AMD EPYC).", "single points in four functionals, with PBE0's charges and bond orders, in the DFT code, 4 runs (28 atoms): 73 to 133 s each on 16 vCPUs (AMD EPYC).", "survey of the ways to fall apart, with the learned potential OrbMol-v2 (28 atoms): 102 s on 16 vCPUs (AMD EPYC).", "CCSD(T) in a triple-zeta basis, and MP2 in a quadruple-zeta one, in the DFT code, 6 runs (24 to 28 atoms): 29 to 51 s each on one H200.", "search over shapes, conformers and spins, with the learned potential OrbMol-v2, 11 runs (4 to 24 atoms): 13 to 225 s each on 4 vCPUs (AMD EPYC, Intel Xeon).", "PBE0-D3(BJ) relaxations and vibrations, in the DFT code, 7 runs (19 to 24 atoms): 101 to 348 s each on 8 vCPUs (AMD EPYC).", "single points in four functionals, with PBE0's charges and bond orders, in the DFT code, 7 runs (19 to 24 atoms): 98 to 182 s each on 8 vCPUs (AMD EPYC).", "single points in four functionals in plane waves, in the DFT code, 9 runs (4 to 24 atoms): 52 to 285 s each on 8 vCPUs (AMD EPYC).", "PBE0-D3(BJ) relaxations and vibrations, in the DFT code, 4 runs (4 to 9 atoms): 8 to 74 s each on 4 vCPUs (AMD EPYC).", "single points in four functionals, with PBE0's charges and bond orders, in the DFT code, 4 runs (4 to 9 atoms): 8 to 34 s each on 4 vCPUs (AMD EPYC).", "CCSD(T) in a triple-zeta basis, and MP2 in a quadruple-zeta one, in the DFT code, 3 runs (4 to 8 atoms): 4 to 8 s each on 4 vCPUs (AMD EPYC).", "CCSD(T) in a triple-zeta basis, and MP2 in a quadruple-zeta one, in the DFT code (9 atoms): 23 s on 8 vCPUs (AMD EPYC).", "CCSD(T) in a triple-zeta basis, and MP2 in a quadruple-zeta one, in the DFT code, in which at least one calculation stopped for want of memory (19 atoms): 86 s on 16 vCPUs (AMD EPYC).", "CCSD(T) in a triple-zeta basis, and MP2 in a quadruple-zeta one, in the DFT code, 4 runs (19 to 23 atoms): 338 to 698 s each on 32 vCPUs (AMD EPYC).", "single points in four functionals in plane waves, in the DFT code, in which at least one calculation stopped for want of memory, 2 runs (23 to 24 atoms): 104 to 124 s each on 8 vCPUs (AMD EPYC).", "search for a saddle point, with the learned potential OrbMol-v2, 6 runs (28 atoms): 264 to 620 s each on 16 vCPUs (AMD EPYC, Intel Xeon).", "PBE0-D3(BJ) saddle search and vibrations, in the DFT code, 3 runs (28 atoms): 90 to 128 s each on 16 vCPUs (AMD EPYC).", "CCSD(T) in a triple-zeta basis, and MP2 in a quadruple-zeta one, in the DFT code (20 atoms): 413 s on 16 vCPUs (AMD EPYC)."]}